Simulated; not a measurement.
{"material": "monolayer WSi₂N₄ on Rh(100)", "family": "contacts to monolayer semiconductors", "design": {"channel": "WSi2N4", "contact": "Rh", "face": "(100)"}, "system": "monolayer WSi₂N₄ on Rh(100)", "channel": "WSi₂N₄", "contact": "Rh", "contact_structure": "fcc", "contact_face": "(100)", "method": "One unstrained sheet on a slab of the contact, relaxed in r²SCAN+rVV10 by our DFT code, with 0.1 eV of Gaussian smearing, from a structure that the learned potential PET-MAD had chosen and relaxed. The free sheet's HSE06 band edges, with spin–orbit shifts from r²SCAN in VASP, are placed by the electrostatic potential at the sheet's innermost atoms. The values are the cells' weighted mean.", "check_against_measurements": {"summary": "Against published spectra of 18 monolayers on clean conductors (such as those of Bruix et al.), hole barriers were 0.20 eV off (root mean square, and 0.64 at worst), and the change from one channel to another 0.13 eV off, while three monolayer transistors' electron barriers (Xing et al. and Liu et al.) were 0.16 to 0.63 eV under the calculated ones. The change from one contact to another is much less sure: in those spectra it was 0.23 eV off, no better than predicting no change (0.20), and in devices, mostly of thicker flakes that were calculated as one sheet, it was 0.34 eV off against 0.42, a gain that rests on one laboratory's series, with only 5 of 14 large calculated changes measured at half their size or more. One more measured contact gave no result, as its relaxation didn't settle. A later comparison, with one spectrum each of MoSSe, WSSe, PtTe₂, phosphorene, arsenene and PbI₂ (such as that of Sakano et al.), was worse: their hole barriers were 0.38 eV off (0.73 for phosphorene), and a change of channel 0.41 eV, against 0.73 for predicting none. Beyond those, only the dichalcogenides of Mo and W, PtSe₂, InSe and GaSe were compared. The other properties, the metallic compounds and most of the other contacts weren't.", "properties": {"electron barrier": {"bar": "missed, with an error of 0.23 eV in a change of contact in spectra, against 0.20 for predicting no change, though it met the bar in devices and, over all the spectra, for a change of channel", "least_change_taken_as_resolved": "0.45 eV"}, "hole barrier": {"bar": "missed, with an error of 0.23 eV in a change of contact in spectra, against 0.20 for predicting no change, though it met the bar in devices and, over all the spectra, for a change of channel", "least_change_taken_as_resolved": "0.45 eV"}}, "failed": {"a barrier's change between two contacts, against spectra": "an error in a change of 0.23 eV, against a bar of 0.40 and 0.20 for predicting no change, though it beat that against devices"}}, "limits": "This is an ideal, clean and static contact to an undoped sheet, unlike a metal that is evaporated straight onto one. The free sheet's edges are moved rigidly, which leaves out the contact's screening of the gap and the mixing of their states. Barriers read from transistors can be far lower. Only pure Fe, Co and Ni have spin, and no charge density wave is looked for. The sheet can shift one thin slab's work function by up to about 0.3 eV.", "definitions": "The electron barrier is the sheet's conduction edge less the Fermi level, and the hole barrier the Fermi level less its valence edge. The spacing is between the two facing planes of atoms. The work of separation parts the two without letting either relax.", "free_sheet": {"structure": "MoSi₂N₄ type (α₁)", "lattice_A": [2.892, 2.892], "ionisation_energy_eV": 5.548, "electron_affinity_eV": 2.854}, "values": {"electron_barrier_eV": 1.033, "hole_barrier_eV": 1.661, "work_function_of_slab_underside_eV": 5.196, "vacuum_level_change_on_adding_sheet_eV": -1.306, "rigid_work_of_separation_J_per_m2": 0.593, "spacing_between_outer_planes_A": 2.771}, "cells": [{"contact_thickness": "5 planes", "contact_strains": [0.0399, -0.0289], "area_A2": 86.91, "weight": 0.5, "values": {"electron_barrier_eV": 1.042, "hole_barrier_eV": 1.652, "work_function_of_slab_underside_eV": 5.219, "vacuum_level_change_on_adding_sheet_eV": -1.318, "rigid_work_of_separation_J_per_m2": 0.587, "spacing_between_outer_planes_A": 2.769}, "largest_force_eV_per_A": 0.031, "structure_from_learned_potential": {"cell_A": [[-8.676, 0.0, 0.0], [2.892, -10.018, 0.0], [0.0, 0.0, 30.872]], "symbols": ["W", "N", "Si", "N", "N", "Si", "N", "W", "N", "Si", "N", "N", "Si", "N", "W", "N", "Si", "N", "N", "Si", "N", "W", "N", "Si", "N", "N", "Si", "N", "W", "N", "Si", "N", "N", "Si", "N", "W", "N", "Si", "N", "N", "Si", "N", "W", "N", "Si", "N", "N", "Si", "N", "W", "N", "Si", "N", "N", "Si", "N", "W", "N", "Si", "N", "N", "Si", "N", "W", "N", "Si", "N", "N", "Si", "N", "W", "N", "Si", "N", "N", "Si", "N", "W", "N", "Si", "N", "N", "Si", "N", "Rh", "Rh", "Rh", "Rh", "Rh", "Rh", "Rh", "Rh", "Rh", "Rh", "Rh", "Rh", "Rh", "Rh", "Rh", "Rh", "Rh", "Rh", "Rh", "Rh", "Rh", "Rh", "Rh", "Rh", "Rh", "Rh", "Rh", "Rh", "Rh", "Rh", "Rh", "Rh", "Rh", "Rh", "Rh", "Rh", "Rh", "Rh", "Rh", "Rh", "Rh", "Rh", "Rh", "Rh", "Rh", "Rh", "Rh", "Rh", "Rh", "Rh", "Rh", "Rh", "Rh", "Rh", "Rh", "Rh", "Rh", "Rh", "Rh", "Rh"], "positions_A": [[-9.196, -10.418, 20.378], [-9.2, -8.745, 21.636], [-9.199, -8.748, 23.363], [-7.752, -9.582, 23.87], [-9.202, -8.75, 19.104], [-9.204, -8.757, 17.395], [-7.761, -9.599, 16.915], [-10.648, -7.911, 20.363], [-10.646, -6.242, 21.627], [-10.644, -6.243, 23.357], [-9.198, -7.076, 23.865], [-10.653, -6.245, 19.079], [-10.641, -6.237, 17.367], [-9.204, -7.09, 16.88], [-12.092, -5.409, 20.357], [-12.089, -3.741, 21.633], [-12.09, -3.74, 23.362], [-10.643, -4.574, 23.867], [-12.09, -3.741, 19.094], [-12.072, -3.724, 17.387], [-10.63, -4.56, 16.88], [-6.302, -10.417, 20.375], [-6.306, -8.744, 21.634], [-6.306, -8.748, 23.361], [-4.86, -9.582, 23.869], [-6.306, -8.745, 19.093], [-6.315, -8.77, 17.384], [-4.872, -9.599, 16.869], [-7.752, -7.912, 20.366], [-7.751, -6.242, 21.627], [-7.752, -6.244, 23.356], [-6.306, -7.077, 23.864], [-7.746, -6.246, 19.076], [-7.758, -6.26, 17.365], [-6.313, -7.105, 16.827], [-9.196, -5.413, 20.36], [-9.194, -3.744, 21.633], [-9.197, -3.741, 23.362], [-7.751, -4.575, 23.866], [-9.18, -3.748, 19.091], [-9.184, -3.741, 17.383], [-7.732, -4.588, 16.831], [-10.638, -2.909, 20.372], [-10.641, -1.238, 21.642], [-10.644, -1.236, 23.369], [-9.197, -2.072, 23.872], [-10.634, -1.24, 19.115], [-10.636, -1.241, 17.407], [-9.188, -2.077, 16.9], [-3.414, -10.412, 20.37], [-3.418, -8.742, 21.631], [-3.416, -8.747, 23.36], [-1.97, -9.582, 23.869], [-3.425, -8.736, 19.08], [-3.425, -8.749, 17.365], [-1.977, -9.578, 16.894], [-4.862, -7.907, 20.358], [-4.862, -6.24, 21.623], [-4.861, -6.243, 23.354], [-3.415, -7.076, 23.863], [-4.868, -6.237, 19.058], [-4.868, -6.237, 17.343], [-3.422, -7.068, 16.822], [-6.305, -5.408, 20.354], [-6.304, -3.741, 21.63], [-6.306, -3.741, 23.36], [-4.86, -4.575, 23.865], [-6.301, -3.74, 19.077], [-6.295, -3.727, 17.367], [-4.842, -4.551, 16.826], [-7.746, -2.906, 20.368], [-7.749, -1.235, 21.638], [-7.752, -1.236, 23.366], [-6.306, -2.072, 23.871], [-7.745, -1.234, 19.102], [-7.747, -1.241, 17.394], [-6.295, -2.059, 16.873], [-4.859, -2.904, 20.368], [-4.862, -1.234, 21.64], [-4.861, -1.236, 23.367], [-3.414, -2.071, 23.872], [-4.86, -1.23, 19.105], [-4.853, -1.226, 17.396], [-3.406, -2.057, 16.915], [-5.276, -1.701, 14.425], [-2.64, -0.843, 14.404], [-0.011, 0.058, 14.442], [-4.709, -4.266, 14.56], [-1.963, -3.362, 14.414], [0.719, -2.456, 14.402], [-3.77, -6.714, 14.558], [-1.228, -5.862, 14.386], [1.292, -4.97, 14.56], [-3.124, -9.213, 14.393], [-0.455, -8.351, 14.4], [2.248, -7.408, 14.557], [-6.989, -0.835, 12.604], [-1.446, -10.018, 12.604], [1.205, -9.183, 12.604], [-6.266, -3.339, 12.604], [-3.615, -2.504, 12.604], [-0.964, -1.67, 12.604], [-5.543, -5.844, 12.604], [-2.892, -5.009, 12.604], [-0.241, -4.174, 12.604], [-4.82, -8.348, 12.604], [-2.169, -7.513, 12.604], [0.482, -6.678, 12.604], [2.892, -10.018, 10.712], [-3.133, -9.183, 10.712], [-0.482, -8.348, 10.712], [0.723, -2.504, 10.712], [-5.302, -1.67, 10.712], [-2.651, -0.835, 10.712], [1.446, -5.009, 10.712], [-4.579, -4.174, 10.712], [-1.928, -3.339, 10.712], [2.169, -7.513, 10.712], [-3.856, -6.678, 10.712], [-1.205, -5.844, 10.712], [1.205, -9.183, 8.807], [-4.82, -8.348, 8.807], [-2.169, -7.513, 8.807], [-0.964, -1.67, 8.807], [-6.989, -0.835, 8.807], [-1.446, -10.018, 8.807], [-0.241, -4.174, 8.807], [-6.266, -3.339, 8.807], [-3.615, -2.504, 8.807], [0.482, -6.678, 8.807], [-5.543, -5.844, 8.807], [-2.892, -5.009, 8.807], [-0.482, -8.348, 7.0], [2.169, -7.513, 7.0], [-3.856, -6.678, 7.0], [-2.651, -0.835, 7.0], [2.892, -10.018, 7.0], [-3.133, -9.183, 7.0], [-1.928, -3.339, 7.0], [0.723, -2.504, 7.0], [-5.302, -1.67, 7.0], [-1.205, -5.844, 7.0], [1.446, -5.009, 7.0], [-4.579, -4.174, 7.0]]}, "structure_after_dft": {"cell_A": [[-8.676, 0.0, 0.0], [2.892, -10.018, 0.0], [0.0, 0.0, 30.872]], "symbols": ["W", "N", "Si", "N", "N", "Si", "N", "W", "N", "Si", "N", "N", "Si", "N", "W", "N", "Si", "N", "N", "Si", "N", "W", "N", "Si", "N", "N", "Si", "N", "W", "N", "Si", "N", "N", "Si", "N", "W", "N", "Si", "N", "N", "Si", "N", "W", "N", "Si", "N", "N", "Si", "N", "W", "N", "Si", "N", "N", "Si", "N", "W", "N", "Si", "N", "N", "Si", "N", "W", "N", "Si", "N", "N", "Si", "N", "W", "N", "Si", "N", "N", "Si", "N", "W", "N", "Si", "N", "N", "Si", "N", "Rh", "Rh", "Rh", "Rh", "Rh", "Rh", "Rh", "Rh", "Rh", "Rh", "Rh", "Rh", "Rh", "Rh", "Rh", "Rh", "Rh", "Rh", "Rh", "Rh", "Rh", "Rh", "Rh", "Rh", "Rh", "Rh", "Rh", "Rh", "Rh", "Rh", "Rh", "Rh", "Rh", "Rh", "Rh", "Rh", "Rh", "Rh", "Rh", "Rh", "Rh", "Rh", "Rh", "Rh", "Rh", "Rh", "Rh", "Rh", "Rh", "Rh", "Rh", "Rh", "Rh", "Rh", "Rh", "Rh", "Rh", "Rh", "Rh", "Rh"], "positions_A": [[-9.195, -10.418, 20.466], [-9.196, -8.747, 21.714], [-9.196, -8.748, 23.447], [-7.75, -9.583, 23.941], [-9.197, -8.749, 19.214], [-9.198, -8.752, 17.48], [-7.752, -9.589, 17.015], [-10.643, -7.913, 20.461], [-10.643, -6.244, 21.711], [-10.642, -6.244, 23.445], [-9.196, -7.078, 23.94], [-10.644, -6.246, 19.207], [-10.642, -6.241, 17.473], [-9.198, -7.081, 17.0], [-12.088, -5.41, 20.459], [-12.087, -3.741, 21.712], [-12.087, -3.74, 23.447], [-10.641, -4.575, 23.94], [-12.088, -3.741, 19.21], [-12.081, -3.733, 17.477], [-10.635, -4.569, 17.001], [-6.302, -10.418, 20.465], [-6.303, -8.747, 21.713], [-6.304, -8.748, 23.447], [-4.858, -9.583, 23.941], [-6.304, -8.746, 19.211], [-6.308, -8.755, 17.478], [-4.863, -9.588, 16.996], [-7.75, -7.914, 20.462], [-7.749, -6.244, 21.711], [-7.749, -6.244, 23.446], [-6.303, -7.078, 23.939], [-7.747, -6.246, 19.206], [-7.751, -6.249, 17.474], [-6.307, -7.086, 16.972], [-9.195, -5.411, 20.461], [-9.194, -3.742, 21.713], [-9.195, -3.74, 23.448], [-7.749, -4.575, 23.94], [-9.19, -3.744, 19.214], [-9.189, -3.741, 17.482], [-7.742, -4.579, 16.983], [-10.64, -2.907, 20.464], [-10.64, -1.236, 21.716], [-10.641, -1.236, 23.449], [-9.195, -2.071, 23.942], [-10.638, -1.237, 19.22], [-10.637, -1.238, 17.487], [-9.19, -2.075, 17.012], [-3.412, -10.416, 20.464], [-3.413, -8.746, 21.712], [-3.412, -8.748, 23.446], [-1.966, -9.583, 23.941], [-3.416, -8.744, 19.207], [-3.417, -8.747, 17.471], [-1.971, -9.58, 17.008], [-4.859, -7.912, 20.459], [-4.858, -6.243, 21.71], [-4.858, -6.244, 23.444], [-3.412, -7.078, 23.939], [-4.862, -6.242, 19.199], [-4.862, -6.24, 17.464], [-3.417, -7.072, 16.978], [-6.304, -5.409, 20.459], [-6.302, -3.741, 21.712], [-6.303, -3.74, 23.447], [-4.858, -4.575, 23.94], [-6.301, -3.741, 19.207], [-6.3, -3.735, 17.474], [-4.853, -4.565, 16.97], [-7.748, -2.905, 20.463], [-7.748, -1.235, 21.715], [-7.749, -1.235, 23.449], [-6.303, -2.071, 23.942], [-7.747, -1.234, 19.216], [-7.748, -1.237, 17.483], [-6.3, -2.067, 16.997], [-4.857, -2.904, 20.462], [-4.858, -1.235, 21.715], [-4.858, -1.235, 23.448], [-3.412, -2.07, 23.942], [-4.858, -1.234, 19.215], [-4.856, -1.231, 17.481], [-3.408, -2.064, 17.015], [-5.295, -1.668, 14.219], [-2.646, -0.836, 14.213], [0.001, 0.002, 14.222], [-4.576, -4.178, 14.262], [-1.933, -3.341, 14.211], [0.717, -2.499, 14.205], [-3.846, -6.686, 14.253], [-1.211, -5.847, 14.206], [1.437, -5.001, 14.244], [-3.129, -9.186, 14.208], [-0.48, -8.352, 14.21], [2.174, -7.507, 14.263], [-6.989, -0.835, 12.416], [-1.446, -10.018, 12.416], [1.205, -9.183, 12.416], [-6.266, -3.339, 12.416], [-3.615, -2.504, 12.416], [-0.964, -1.67, 12.416], [-5.543, -5.844, 12.416], [-2.892, -5.009, 12.416], [-0.241, -4.174, 12.416], [-4.82, -8.348, 12.416], [-2.169, -7.513, 12.416], [0.482, -6.678, 12.416], [2.892, -10.018, 10.524], [-3.133, -9.183, 10.524], [-0.482, -8.348, 10.524], [0.723, -2.504, 10.524], [-5.302, -1.67, 10.524], [-2.651, -0.835, 10.524], [1.446, -5.009, 10.524], [-4.579, -4.174, 10.524], [-1.928, -3.339, 10.524], [2.169, -7.513, 10.524], [-3.856, -6.678, 10.524], [-1.205, -5.844, 10.524], [1.205, -9.183, 8.62], [-4.82, -8.348, 8.62], [-2.169, -7.513, 8.62], [-0.964, -1.67, 8.62], [-6.989, -0.835, 8.62], [-1.446, -10.018, 8.62], [-0.241, -4.174, 8.62], [-6.266, -3.339, 8.62], [-3.615, -2.504, 8.62], [0.482, -6.678, 8.62], [-5.543, -5.844, 8.62], [-2.892, -5.009, 8.62], [-0.482, -8.348, 6.823], [2.169, -7.513, 6.823], [-3.856, -6.678, 6.823], [-2.651, -0.835, 6.823], [2.892, -10.018, 6.823], [-3.133, -9.183, 6.823], [-1.928, -3.339, 6.823], [0.723, -2.504, 6.823], [-5.302, -1.67, 6.823], [-1.205, -5.844, 6.823], [1.446, -5.009, 6.823], [-4.579, -4.174, 6.823]]}}, {"contact_thickness": "6 planes", "contact_strains": [0.0399, -0.0289], "area_A2": 86.91, "weight": 0.5, "values": {"electron_barrier_eV": 1.024, "hole_barrier_eV": 1.67, "work_function_of_slab_underside_eV": 5.174, "vacuum_level_change_on_adding_sheet_eV": -1.294, "rigid_work_of_separation_J_per_m2": 0.599, "spacing_between_outer_planes_A": 2.772}, "largest_force_eV_per_A": 0.038, "structure_from_learned_potential": {"cell_A": [[-8.676, 0.0, 0.0], [2.892, -10.018, 0.0], [0.0, 0.0, 32.769]], "symbols": ["W", "N", "Si", "N", "N", "Si", "N", "W", "N", "Si", "N", "N", "Si", "N", "W", "N", "Si", "N", "N", "Si", "N", "W", "N", "Si", "N", "N", "Si", "N", "W", "N", "Si", "N", "N", "Si", "N", "W", "N", "Si", "N", "N", "Si", "N", "W", "N", "Si", "N", "N", "Si", "N", "W", "N", "Si", "N", "N", "Si", "N", "W", "N", "Si", "N", "N", "Si", "N", "W", "N", "Si", "N", "N", "Si", "N", "W", "N", "Si", "N", "N", "Si", "N", "W", "N", "Si", "N", "N", "Si", "N", "Rh", "Rh", "Rh", "Rh", "Rh", "Rh", "Rh", "Rh", "Rh", "Rh", "Rh", "Rh", "Rh", "Rh", "Rh", "Rh", "Rh", "Rh", "Rh", "Rh", "Rh", "Rh", "Rh", "Rh", "Rh", "Rh", "Rh", "Rh", "Rh", "Rh", "Rh", "Rh", "Rh", "Rh", "Rh", "Rh", "Rh", "Rh", "Rh", "Rh", "Rh", "Rh", "Rh", "Rh", "Rh", "Rh", "Rh", "Rh", "Rh", "Rh", "Rh", "Rh", "Rh", "Rh", "Rh", "Rh", "Rh", "Rh", "Rh", "Rh", "Rh", "Rh", "Rh", "Rh", "Rh", "Rh", "Rh", "Rh", "Rh", "Rh", "Rh", "Rh"], "positions_A": [[-9.949, -12.918, 22.253], [-9.946, -11.251, 23.529], [-9.948, -11.251, 25.258], [-8.501, -12.085, 25.762], [-9.946, -11.25, 20.991], [-9.926, -11.232, 19.284], [-8.484, -12.069, 18.777], [-11.391, -10.413, 22.264], [-11.394, -8.744, 23.536], [-11.395, -8.746, 25.263], [-9.948, -9.582, 25.768], [-11.392, -8.739, 21.002], [-11.385, -8.736, 19.292], [-9.937, -9.566, 18.811], [-12.838, -7.904, 22.266], [-12.843, -6.234, 23.527], [-12.842, -6.24, 25.256], [-11.396, -7.074, 25.765], [-12.849, -6.228, 20.976], [-12.848, -6.24, 19.261], [-11.4, -7.07, 18.788], [-7.053, -12.922, 22.255], [-7.051, -11.254, 23.53], [-7.055, -11.252, 25.258], [-5.609, -12.086, 25.762], [-7.037, -11.258, 20.988], [-7.039, -11.25, 19.281], [-5.586, -12.096, 18.729], [-8.495, -10.418, 22.268], [-8.498, -8.747, 23.539], [-8.502, -8.747, 25.265], [-7.055, -9.582, 25.768], [-8.491, -8.749, 21.011], [-8.492, -8.75, 19.304], [-7.044, -9.586, 18.799], [-9.945, -7.91, 22.274], [-9.949, -6.237, 23.532], [-9.95, -6.24, 25.259], [-8.502, -7.075, 25.766], [-9.951, -6.241, 21.0], [-9.951, -6.248, 19.29], [-8.509, -7.09, 18.811], [-11.397, -5.403, 22.259], [-11.395, -3.734, 23.523], [-11.395, -3.736, 25.252], [-9.948, -4.569, 25.76], [-11.401, -3.737, 20.975], [-11.388, -3.728, 19.262], [-9.95, -4.581, 18.774], [-4.162, -12.918, 22.25], [-4.161, -11.251, 23.526], [-4.164, -11.252, 25.256], [-2.718, -12.086, 25.761], [-4.157, -11.249, 20.974], [-4.15, -11.236, 19.264], [-2.696, -12.06, 18.722], [-5.603, -10.415, 22.264], [-5.607, -8.744, 23.535], [-5.61, -8.747, 25.262], [-4.164, -9.582, 25.768], [-5.601, -8.743, 20.998], [-5.603, -8.75, 19.291], [-4.151, -9.568, 18.771], [-7.051, -7.908, 22.272], [-7.055, -6.236, 23.53], [-7.057, -6.241, 25.258], [-5.611, -7.075, 25.765], [-7.054, -6.237, 20.989], [-7.062, -6.261, 19.28], [-5.619, -7.091, 18.765], [-8.501, -5.404, 22.262], [-8.5, -3.735, 23.522], [-8.502, -3.736, 25.252], [-7.056, -4.57, 25.759], [-8.495, -3.738, 20.972], [-8.503, -3.751, 19.261], [-7.059, -4.596, 18.722], [-5.611, -5.399, 22.254], [-5.611, -3.733, 23.519], [-5.611, -3.736, 25.249], [-4.165, -4.569, 25.758], [-5.616, -3.729, 20.954], [-5.614, -3.729, 19.239], [-4.168, -4.559, 18.718], [-5.432, -1.759, 16.452], [-2.684, -0.857, 16.309], [-0.003, 0.046, 16.295], [-4.499, -4.21, 16.451], [-1.952, -3.358, 16.281], [0.571, -2.467, 16.45], [-3.847, -6.708, 16.29], [-1.18, -5.847, 16.293], [1.517, -4.908, 16.449], [-3.108, -9.212, 16.316], [-0.471, -8.356, 16.298], [2.16, -7.457, 16.339], [-6.989, -0.835, 14.498], [-1.446, -10.018, 14.498], [1.205, -9.183, 14.498], [-6.266, -3.339, 14.498], [-3.615, -2.504, 14.498], [-0.964, -1.67, 14.498], [-5.543, -5.844, 14.498], [-2.892, -5.009, 14.498], [-0.241, -4.174, 14.498], [-4.82, -8.348, 14.498], [-2.169, -7.513, 14.498], [0.482, -6.678, 14.498], [2.892, -10.018, 12.612], [-3.133, -9.183, 12.612], [-0.482, -8.348, 12.612], [0.723, -2.504, 12.612], [-5.302, -1.67, 12.612], [-2.651, -0.835, 12.612], [1.446, -5.009, 12.612], [-4.579, -4.174, 12.612], [-1.928, -3.339, 12.612], [2.169, -7.513, 12.612], [-3.856, -6.678, 12.612], [-1.205, -5.844, 12.612], [1.205, -9.183, 10.702], [-4.82, -8.348, 10.702], [-2.169, -7.513, 10.702], [-0.964, -1.67, 10.702], [-6.989, -0.835, 10.702], [-1.446, -10.018, 10.702], [-0.241, -4.174, 10.702], [-6.266, -3.339, 10.702], [-3.615, -2.504, 10.702], [0.482, -6.678, 10.702], [-5.543, -5.844, 10.702], [-2.892, -5.009, 10.702], [-0.482, -8.348, 8.808], [2.169, -7.513, 8.808], [-3.856, -6.678, 8.808], [-2.651, -0.835, 8.808], [2.892, -10.018, 8.808], [-3.133, -9.183, 8.808], [-1.928, -3.339, 8.808], [0.723, -2.504, 8.808], [-5.302, -1.67, 8.808], [-1.205, -5.844, 8.808], [1.446, -5.009, 8.808], [-4.579, -4.174, 8.808], [-2.169, -7.513, 7.0], [0.482, -6.678, 7.0], [-5.543, -5.844, 7.0], [-1.446, -10.018, 7.0], [1.205, -9.183, 7.0], [-4.82, -8.348, 7.0], [-3.615, -2.504, 7.0], [-0.964, -1.67, 7.0], [-6.989, -0.835, 7.0], [-2.892, -5.009, 7.0], [-0.241, -4.174, 7.0], [-6.266, -3.339, 7.0]]}, "structure_after_dft": {"cell_A": [[-8.676, 0.0, 0.0], [2.892, -10.018, 0.0], [0.0, 0.0, 32.769]], "symbols": ["W", "N", "Si", "N", "N", "Si", "N", "W", "N", "Si", "N", "N", "Si", "N", "W", "N", "Si", "N", "N", "Si", "N", "W", "N", "Si", "N", "N", "Si", "N", "W", "N", "Si", "N", "N", "Si", "N", "W", "N", "Si", "N", "N", "Si", "N", "W", "N", "Si", "N", "N", "Si", "N", "W", "N", "Si", "N", "N", "Si", "N", "W", "N", "Si", "N", "N", "Si", "N", "W", "N", "Si", "N", "N", "Si", "N", "W", "N", "Si", "N", "N", "Si", "N", "W", "N", "Si", "N", "N", "Si", "N", "Rh", "Rh", "Rh", "Rh", "Rh", "Rh", "Rh", "Rh", "Rh", "Rh", "Rh", "Rh", "Rh", "Rh", "Rh", "Rh", "Rh", "Rh", "Rh", "Rh", "Rh", "Rh", "Rh", "Rh", "Rh", "Rh", "Rh", "Rh", "Rh", "Rh", "Rh", "Rh", "Rh", "Rh", "Rh", "Rh", "Rh", "Rh", "Rh", "Rh", "Rh", "Rh", "Rh", "Rh", "Rh", "Rh", "Rh", "Rh", "Rh", "Rh", "Rh", "Rh", "Rh", "Rh", "Rh", "Rh", "Rh", "Rh", "Rh", "Rh", "Rh", "Rh", "Rh", "Rh", "Rh", "Rh", "Rh", "Rh", "Rh", "Rh", "Rh", "Rh"], "positions_A": [[-9.948, -12.919, 22.371], [-9.947, -11.251, 23.624], [-9.947, -11.25, 25.359], [-8.501, -12.084, 25.852], [-9.948, -11.251, 21.122], [-9.941, -11.243, 19.388], [-8.495, -12.079, 18.913], [-11.392, -10.414, 22.374], [-11.394, -8.745, 23.626], [-11.393, -8.745, 25.36], [-9.947, -9.58, 25.853], [-11.394, -8.743, 21.127], [-11.392, -8.741, 19.391], [-9.944, -9.574, 18.927], [-12.839, -7.908, 22.375], [-12.841, -6.238, 23.624], [-12.84, -6.24, 25.358], [-11.394, -7.075, 25.852], [-12.843, -6.236, 21.118], [-12.844, -6.24, 19.381], [-11.399, -7.072, 18.919], [-7.055, -12.921, 22.372], [-7.054, -11.252, 23.625], [-7.055, -11.25, 25.36], [-5.609, -12.084, 25.852], [-7.05, -11.254, 21.126], [-7.049, -11.251, 19.394], [-5.601, -12.089, 18.895], [-8.5, -10.416, 22.376], [-8.5, -8.746, 23.627], [-8.501, -8.745, 25.361], [-7.055, -9.58, 25.854], [-8.498, -8.747, 21.132], [-8.498, -8.748, 19.398], [-7.05, -9.585, 18.924], [-9.947, -7.91, 22.377], [-9.948, -6.239, 23.625], [-9.948, -6.24, 25.359], [-8.501, -7.075, 25.853], [-9.949, -6.241, 21.126], [-9.95, -6.244, 19.39], [-8.505, -7.082, 18.926], [-11.395, -5.405, 22.372], [-11.394, -3.736, 23.623], [-11.393, -3.736, 25.357], [-9.947, -4.57, 25.852], [-11.396, -3.738, 21.118], [-11.394, -3.733, 19.384], [-9.949, -4.572, 18.911], [-4.164, -12.919, 22.371], [-4.162, -11.25, 23.624], [-4.163, -11.25, 25.359], [-2.717, -12.084, 25.852], [-4.161, -11.25, 21.119], [-4.16, -11.246, 19.386], [-2.713, -12.076, 18.883], [-5.608, -10.415, 22.375], [-5.608, -8.745, 23.626], [-5.609, -8.745, 25.36], [-4.163, -9.58, 25.854], [-5.607, -8.744, 21.127], [-5.608, -8.747, 19.394], [-4.161, -9.578, 18.91], [-7.054, -7.91, 22.377], [-7.055, -6.239, 23.625], [-7.055, -6.24, 25.359], [-5.609, -7.075, 25.853], [-7.055, -6.239, 21.122], [-7.06, -6.248, 19.388], [-5.615, -7.081, 18.907], [-8.502, -5.406, 22.374], [-8.501, -3.736, 23.623], [-8.501, -3.736, 25.358], [-7.055, -4.57, 25.851], [-8.499, -3.738, 21.118], [-8.503, -3.741, 19.386], [-7.059, -4.578, 18.883], [-5.611, -5.404, 22.371], [-5.61, -3.735, 23.622], [-5.61, -3.736, 25.357], [-4.164, -4.57, 25.851], [-5.613, -3.734, 21.111], [-5.614, -3.732, 19.377], [-4.169, -4.564, 18.888], [-5.302, -1.674, 16.171], [-2.657, -0.835, 16.121], [-0.006, 0.008, 16.115], [-4.564, -4.179, 16.163], [-1.932, -3.342, 16.116], [0.712, -2.498, 16.149], [-3.852, -6.682, 16.118], [-1.203, -5.849, 16.119], [1.453, -5.002, 16.172], [-3.125, -9.182, 16.125], [-0.477, -8.35, 16.123], [2.168, -7.508, 16.131], [-6.989, -0.835, 14.319], [-1.446, -10.018, 14.319], [1.205, -9.183, 14.319], [-6.266, -3.339, 14.319], [-3.615, -2.504, 14.319], [-0.964, -1.67, 14.319], [-5.543, -5.844, 14.319], [-2.892, -5.009, 14.319], [-0.241, -4.174, 14.319], [-4.82, -8.348, 14.319], [-2.169, -7.513, 14.319], [0.482, -6.678, 14.319], [2.892, -10.018, 12.442], [-3.133, -9.183, 12.442], [-0.482, -8.348, 12.442], [0.723, -2.504, 12.442], [-5.302, -1.67, 12.442], [-2.651, -0.835, 12.442], [1.446, -5.009, 12.442], [-4.579, -4.174, 12.442], [-1.928, -3.339, 12.442], [2.169, -7.513, 12.442], [-3.856, -6.678, 12.442], [-1.205, -5.844, 12.442], [1.205, -9.183, 10.54], [-4.82, -8.348, 10.54], [-2.169, -7.513, 10.54], [-0.964, -1.67, 10.54], [-6.989, -0.835, 10.54], [-1.446, -10.018, 10.54], [-0.241, -4.174, 10.54], [-6.266, -3.339, 10.54], [-3.615, -2.504, 10.54], [0.482, -6.678, 10.54], [-5.543, -5.844, 10.54], [-2.892, -5.009, 10.54], [-0.482, -8.348, 8.657], [2.169, -7.513, 8.657], [-3.856, -6.678, 8.657], [-2.651, -0.835, 8.657], [2.892, -10.018, 8.657], [-3.133, -9.183, 8.657], [-1.928, -3.339, 8.657], [0.723, -2.504, 8.657], [-5.302, -1.67, 8.657], [-1.205, -5.844, 8.657], [1.446, -5.009, 8.657], [-4.579, -4.174, 8.657], [-2.169, -7.513, 6.855], [0.482, -6.678, 6.855], [-5.543, -5.844, 6.855], [-1.446, -10.018, 6.855], [1.205, -9.183, 6.855], [-4.82, -8.348, 6.855], [-3.615, -2.504, 6.855], [-0.964, -1.67, 6.855], [-6.989, -0.835, 6.855], [-2.892, -5.009, 6.855], [-0.241, -4.174, 6.855], [-6.266, -3.339, 6.855]]}}], "run_times": ["starting structure from the learned potential PET-MAD, 2 runs (144 to 156 atoms): 110 to 157 s each on 16 vCPUs (AMD EPYC).", "r²SCAN+rVV10 relaxation in our DFT code, 2 runs (144 to 156 atoms): 1,026 to 1,583 s each on 60 vCPUs (AMD EPYC).", "r²SCAN+rVV10 single point in our DFT code, 2 runs (144 to 156 atoms): 425 to 447 s each on 60 vCPUs (AMD EPYC).", "r²SCAN+rVV10 single points on the whole and its two parts in our DFT code, 2 runs (144 to 156 atoms): 118 to 152 s each on 60 vCPUs (AMD EPYC)."]}